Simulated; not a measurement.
{"formula": "PtIn6Ge2O9", "space_group": "Fm-3m", "property": "point defect", "of": {"defect": "Eu on In's site"}, "method": {"name": "HSE06 supercell at one k-point, with the atoms held where r²SCAN left them after a search in PBEsol, and corrected for its size", "program": "VASP 6.6.1, with our DFT code for the band gap and the permittivities, and pydefect 0.10.1 for the correction", "known_error": "Levels of a 4f shell weren't checked against measurement, but in r²SCAN Eu's lay 1.1 and 2.9 eV nearer the valence band, in two crystals, than an empirical model of spectra puts them."}, "notes": ["Each charge's spin was set by Hund's rule.", "The remaining notes are on the crystal's structure and ground state.", "The gap of an oxide of Zn, Cd, In or tetravalent Sn in r²SCAN is often half the real one."], "caution": "Some of these results are doubtful; see the notes after them.", "structure": {"cell": {"a": 10.1}, "sites": [["Pt", "4a", 0, 0, 0], ["In", "24e", 0.2615, 0, 0], ["Ge", "8c", 0.25, 0.25, 0.25], ["O", "4b", 0.5, 0.5, 0.5], ["O", "32f", 0.3504, 0.3504, 0.3504]], "relaxed_in": "r²SCAN", "starting_structure": "a measured one from the Crystallography Open Database"}, "values": {"stable_charges": null, "transition_levels": null}, "ground_state": {"method": "r²SCAN", "program": "our DFT code", "energy_above_hull_meV_per_atom": 0, "magnetic_order": "none"}, "notes_on_the_results": {"notes": ["Charges from +4 to −2 were calculated, in a supercell of 72 atoms whose images lie 10.1 Å apart. There, at one mean-value k-point, away from Γ, VASP relaxed 24 defect structures with PBEsol, and then, with r²SCAN, the best at each charge that the defect held. A relaxation stops, often at its first step in the second functional, once it is predicted to gain under 4 meV more in the first or 8 meV in the second, and that gain is counted. One that runs out of steps may have up to 50 meV left. The size correction (after Kumagai and Oba) uses a static permittivity of 18.4.", "VASP then ran HSE06 on four of the defect's structures and on the perfect cell, with the atoms held. Those are the states that were stable in r²SCAN or might become so, with any other spin that lay lowest in PBEsol but that neither of the two could hold, and the hybrid hasn't tested any other charge. The valence-band top is the perfect cell's highest level, moved by r²SCAN's step from its k-point to the true top, and the gap of 2.5 eV is HSE06's by our DFT code. These values leave out spin–orbit coupling, which narrows the ground state's gap by 0.09 eV.", "Its levels in HSE06 aren't settled, since not every run finished soundly.", "Counting from the valence-band top, the study from r²SCAN's energies, in the same gap, has (+2/+1) at 0.32 eV; (+1/0) at 1.66 eV; (0/−1) at 1.73 eV.", "These further numbers aren't settled. By HSE06's own states, at +1, 0 and −1, (+1/0) lies 1.02 eV below the conduction-band bottom, and (0/−1) lies 0.82 eV below the conduction-band bottom."]}, "run_times": {"this_property": ["Our DFT code, r²SCAN single point (18 atoms, 4×4×4 k-mesh): 7 s on 4 vCPUs (AMD EPYC 9R45).", "Our DFT code, HSE06 single point with band energies (18 atoms, 4×4×4 k-mesh, bands at 1 k-point): 59 s on 16 vCPUs (AMD EPYC).", "Our DFT code, r²SCAN single point with band energies (18 atoms, 4×4×4 k-mesh, bands at 4 k-points): 13 s on 4 vCPUs (Intel Xeon Platinum 8259CL).", "Our DFT code, r²SCAN DFPT Γ-point phonons, permittivity and Born charges with their ground state (18 atoms, 4×4×4 k-mesh, further k-points of its own for the field's response): 40 s on 16 vCPUs (AMD EPYC).", "pydefect, finite-size charge corrections, 24 runs: 2 to 3 s each on 4 vCPUs, summing to 51 s.", "Its runs, timed or not, include those on the perfect crystal, and the semilocal search for the defect's structures."]}}